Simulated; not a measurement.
{"formula": "LaRhZnGe2", "space_group": "I-4m2", "property": "electric field gradients and quadrupole couplings", "method": {"name": "r²SCAN", "program": "dft", "known_error": "In our tests on 74 crystals, 83 quadrupole couplings of various elements lay typically 10% from the measured ones, and within 25% four times in five, though small ones can be far off."}, "notes": ["The gradients are for atoms at rest. Vzz is the tensor's principal value of largest size. A coupling is the size of eQVzz/h, for the isotope's tabulated quadrupole moment Q (Stone, IAEA, INDC(NDS)-0833, 2021)."], "caution": "Some of these results are doubtful; see the notes after them.", "structure": {"cell": {"a": 4.21, "c": 10.697}, "sites": [["La", "2a", 0, 0, 0], ["Rh", "2c", 0, 0.5, 0.25], ["Zn", "2d", 0, 0.5, 0.75], ["Ge", "4e", 0, 0, 0.3787]], "relaxed_in": "r²SCAN", "starting_structure": "a calculated one from the Alexandria database"}, "values": {"sites": {"La": {"Vzz_1e21_V_per_m2": 0.42, "asymmetry": 0.0, "Vzz_axis": "along c", "isotope": "139La", "quadrupole_coupling_size_MHz": 2.09, "highest_NQR_line_MHz": 0.447}, "Rh": {"Vzz_1e21_V_per_m2": -0.55, "asymmetry": 0.0}, "Zn": {"Vzz_1e21_V_per_m2": -0.15, "asymmetry": 0.0, "isotope": "67Zn", "quadrupole_coupling_size_MHz": 0.449, "highest_NQR_line_MHz": 0.135}, "Ge": {"Vzz_1e21_V_per_m2": 7.25, "asymmetry": 0.57, "isotope": "73Ge", "quadrupole_coupling_size_MHz": 34.4, "highest_NQR_line_MHz": 5.57}}}, "ground_state": {"method": "r²SCAN", "program": "dft", "energy_above_hull_meV_per_atom": 38, "magnetic_order": "none"}, "notes_on_the_results": {"notes": ["At La, a coarser mesh of k-points changes the gradient by 5%.", "At Rh, Zn and Ge, a coarser mesh of k-points may change the gradient by up to a quarter, or by 0.04 × 10²¹ V/m² where it is small."]}, "run_times": {"this_property": ["r²SCAN single point with electric field gradients, 2 runs (5 atoms): 24 s (1,944 k-points) and 56 s (4,000 k-points) on 4 vCPUs (AMD EPYC)."]}}